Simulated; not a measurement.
{"formula": "CaSO4", "space_group": "P2_1/c", "property": "lattice thermal conductivity", "of": {"temperature_K": 300}, "method": {"name": "the phonons' Boltzmann equation with three-phonon, four-phonon and isotope scattering, and wave-like tunnelling between branches, on forces from r²SCAN", "program": "The DFT code, phono3py 4.13 and FourPhonon 1.3, with our own scripts for the force constants", "known_error": "In our test of r²SCAN near 300 K on 44 crystals that are bonded in three dimensions, it lay typically 13% above single crystals' measured values and 50% above polycrystals', and one in ten was off by a factor of 2."}, "notes": ["The crystal is taken as perfectly ordered, and any mixing of its elements on one kind of site, as in a solid solution, would usually lower the conductivity, and greatly if their masses differ widely.", "The conductivity is a mean over directions, for the perfect lattice as it is at 0 K, whether or not that survives to this temperature.", "The force constants were fitted to the forces in 70 randomly displaced supercells, with Born charges found by perturbation theory with r²SCAN.", "The strongest bonds set the cubic forces' share, which says little of a loosely held atom.", "The carriers' medians are weighted by the heat that each mode carries, and that of the free path needn't be the product of the other two. These medians follow whichever modes still carry the heat, so more scattering can raise them.", "Branches are counted from the lowest at each wavevector.", "The phonons' mesh has 245 wavevectors, and a listed mode's share of the heat is that of all its equivalent wavevectors together. The modes nearest Γ also stand for the longer waves that the mesh misses, so their shares, and those of the lowest frequencies, depend on the mesh. The four-phonon rates are sampled at random, so the lifetime and share of a mode that is scattered mostly that way can be far off.", "Tunnelling between branches is in the conductivity, and is left out of the shares of the heat and of the medians.", "An element's sites are numbered in the order in which the structure lists them.", "Wavevectors q are in the reciprocal axes of the conventional cell.", "The remaining notes are on the crystal's structure and ground state.", "A real form can lie above another if it is made at high pressure or temperature. DFT can also misrank two forms, as r²SCAN puts rutile above anatase, and hcp Co above bcc.", "The gap in r²SCAN is typically 20 to 30% too narrow, by our tests."], "values": {"conductivity_W_per_m_K": 1.9, "conductivity_by_axis_W_per_m_K": {"a": 2.1, "b": 1.8, "c": 1.9}, "principal_conductivities_W_per_m_K": [1.7, 1.8, 2.1], "isotopically_pure_conductivity_W_per_m_K": 1.9, "conductivity_in_100_nm_grains_W_per_m_K": 1.7, "conductivity_by_axis_within_one_100_nm_grain_W_per_m_K": {"a": 1.9, "b": 1.7, "c": 1.7}, "frequency_below_which_heat_is_carried_in_100_nm_grains_cm-1": {"50%": 78, "90%": 232}, "percent_of_heat_by_the_lowest_three_branches_in_100_nm_grains": 57, "lattice_thermal_diffusivity_mm2_per_s": 0.82, "isochoric_heat_capacity_MJ_per_m3_K": 2.3, "heat_carriers": {"median_free_path_nm": 5.8, "median_speed_km_per_s": 2.9, "median_lifetime_ps": 1.9, "percent_of_heat_capacity_that_carries_half_the_heat": 1.3}, "frequency_below_which_heat_is_carried_cm-1": {"50%": 71, "90%": 215}, "percent_of_heat_by_frequency_cm-1": {"0 to 50": 25, "50 to 100": 40, "100 to 150": 12, "150 to 200": 12, "200 to 250": 4, "250 to 300": 3, "over 300": 4}, "percent_of_heat_by_branch": {"1": 21, "2": 20, "3": 20, "4": 4, "5": 2, "6": 2, "7 to 72": 31}, "modes_that_carry_the_most_heat": [{"branch": 3, "at": "q = (1/7, 0, 0)", "equivalent_wavevectors": 2, "frequency_cm-1": 58, "speed_km_per_s": 6.0, "lifetime_ps": 6.5, "percent_of_heat": 4.0}, {"branch": 3, "at": "q = (1/7, 0, −1/5)", "equivalent_wavevectors": 2, "frequency_cm-1": 57, "speed_km_per_s": 6.1, "lifetime_ps": 5.3, "percent_of_heat": 3.2}, {"branch": 3, "at": "q = (1/7, 1/7, 0)", "equivalent_wavevectors": 4, "frequency_cm-1": 67, "speed_km_per_s": 5.0, "lifetime_ps": 3.9, "percent_of_heat": 2.7}, {"branch": 3, "at": "q = (1/7, 1/7, −1/5)", "equivalent_wavevectors": 4, "frequency_cm-1": 71, "speed_km_per_s": 5.6, "lifetime_ps": 2.6, "percent_of_heat": 2.2}, {"branch": 3, "at": "q = (0, 1/7, 0)", "equivalent_wavevectors": 2, "frequency_cm-1": 46, "speed_km_per_s": 6.5, "lifetime_ps": 4.1, "percent_of_heat": 2.1}, {"branch": 2, "at": "q = (0, 1/7, 0)", "equivalent_wavevectors": 2, "frequency_cm-1": 26, "speed_km_per_s": 3.7, "lifetime_ps": 13, "percent_of_heat": 2.1}, {"branch": 1, "at": "q = (0, 1/7, 1/5)", "equivalent_wavevectors": 4, "frequency_cm-1": 39, "speed_km_per_s": 3.2, "lifetime_ps": 7.3, "percent_of_heat": 2.1}, {"branch": 1, "at": "q = (0, 0, 1/5)", "equivalent_wavevectors": 2, "frequency_cm-1": 32, "speed_km_per_s": 3.2, "lifetime_ps": 12, "percent_of_heat": 2.1}], "heat_capacity_weighted_anharmonic_linewidth_percent_of_frequency": 3.0, "cubic_forces_at_classical_thermal_displacements_percent_of_harmonic": 13, "four_phonon_percent_of_heat_carrying_phonons_scattering": 19, "tunnelling_percent_of_conductivity": 27}, "measured": ["Measured on CaSO4 (anhydrite, Cmcm): thermal conductivity 4.8 W/(m K) (approximate value for rock-forming mineral).", "Measured on CaSO4 (Cmcm): thermal conductivity 5.23 W/(m K) (polycrystal, 98.9% dense, 302 K, steady-state measurement on a machined disk).", "Measured on CaSO4 (CaSO4 II (anhydrite), Cmcm): thermal conductivity 4.757 W/(m K).", "Measured on CaSO4 (anhydrite, Cmcm): thermal conductivity 4.76 W/(m K) (polycrystal, 298 K, mineral aggregate, average over orientations).", "Measured on CaSO4 (anhydrite, Cmcm): thermal conductivity 5.1 W/(m K).", "Measured on CaSO4 (anhydrite, Cmcm): thermal conductivity 4.76 W/(m K) (polycrystal, 298 K, average over crystal orientations).", "Measured on CaSO4 (anhydrite, Cmcm): thermal conductivity 4.76 W/(m K) (polycrystal, 298 K).", "Measured on CaSO4 (anhydrite, Cmcm): thermal conductivity 4.8 W/(m K) (approximate value for the rock-forming mineral)."], "structure": {"cell": {"a": 6.357, "b": 6.893, "c": 8.092, "beta": 126.53}, "sites": [["Ca", "4e", 0.1847, 0.1555, 0.2809], ["S", "4e", 0.3104, 0.662, 0.1965], ["O", "4e", 0.1306, 0.6678, 0.6205], ["O", "4e", 0.1944, 0.5096, 0.2481], ["O", "4e", 0.3329, 0.6011, 0.0324], ["O", "4e", 0.4214, 0.2096, 0.1253]], "relaxed_in": "r²SCAN", "starting_structure": "a calculated one from the Materials Project"}, "ground_state": {"method": "r²SCAN", "program": "dft", "energy_above_hull_meV_per_atom": 14, "magnetic_order": "none"}, "notes_on_the_results": {"notes": ["The direction of the lowest principal value lies 2° from the normal to a and b.", "The conductivity would be 22% higher without four-phonon scattering, and unchanged in the relaxation-time approximation.", "Our own correction for the longest sound waves, which phono3py's mesh samples poorly, gives 11% of the conductivity.", "The grains' walls are taken to scatter every phonon. The conductivity in grains includes 0.51 W/(m K) of tunnelling, which was calculated again with the walls' scattering added to the modes' widths. The values by axis within one grain include tunnelling.", "Tunnelling isn't calculated again for the mean values without four-phonon scattering and with one isotope of each element, but is held at 0.51 W/(m K).", "By the fitted force constants, the lowest optical mode at Γ is 90 cm⁻¹, with 75% of its kinetic energy on O (28% on O2 and 22% on O4) and 21% on Ca; and the lowest mode of the waves that double the cell, at q = (0, 0, 1/2), is 64 cm⁻¹, with 48% of its kinetic energy on O (18% on O2 and 14% on O3), 35% on Ca and 17% on S. A mode can be low because its atoms are heavy, so these shares needn't show which atom is held most loosely.", "A separate calculation of its harmonic spectrum, by frozen waves, found no imaginary mode at its own wavevectors.", "The remaining notes are on the crystal's structure and ground state.", "The crystal lies 14 meV per atom above another structure of this formula, a measured one (COD 9017811) in space group Cmcm."]}, "run_times": {"this_property": ["Drawing of randomly displaced supercells: 3 s on 4 vCPUs (AMD EPYC).", "r²SCAN single point, 62 runs: from 7 s (120 atoms, 2 k-points) to 28 s (120 atoms, 2×2×2 k-mesh) on 16 vCPUs, summing to 13 min.", "r²SCAN single point, 12 runs: from 16 s to 20 s (both of those: 72 atoms, 4 k-points) on 4 vCPUs (AMD EPYC), summing to 3.5 min.", "r²SCAN DFPT permittivity and Born charges with their ground state (24 atoms, 36 k-points, further k-points of its own for the field's response): 16 s on 16 vCPUs (AMD EPYC).", "phono3py and FourPhonon, phonon Boltzmann transport with three-phonon scattering and randomly sampled four-phonon processes, after a fit of force constants to given forces (24 atoms, 245 three-phonon q-points): 8.6 min on 16 vCPUs (AMD EPYC).", "Together these used 6.0 vCPU-hours."]}}